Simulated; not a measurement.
{"formula": "InGa5As4", "space_group": "R3m", "property": "Seebeck coefficient against doping and temperature", "of": {"carriers": "holes"}, "method": {"name": "Boltzmann equation at a constant relaxation time, on r²SCAN's bands with spin–orbit coupling and without rVV10", "program": "The DFT code and BoltzTraP2 26.3.1", "known_error": "In our tests on six undoped semimetals at 300 K, it had the wrong sign in four, and missed the measured coefficients by 9 to 177 μV/K. In later tests with the DFT code on ScAs and WSi₂, whose bands overlap by over 1 eV, it had the right signs, and missed their small coefficients by up to 7 μV/K. Our only test on a doped crystal whose bands overlap by over 0.1 eV in r²SCAN was Cu₃SbSe₄, which is really a semiconductor, and there it missed measured coefficients by up to 340 μV/K. Our checks add no k-points between the lines that a note describes, so a value can occasionally be off by several times what they show, above all where many bands cross near an edge, as in a supercell."}, "notes": ["Each mass is that of one parabolic band with as many holes and the same conductivity or Seebeck coefficient. Those are of the holes alone, and count the undoped crystal's own among them. The Seebeck mass is null where no such band was found.", "While one sign of carrier conducts, the coefficient depends on how the relaxation time changes with energy, and not on its length. The second set of values has scattering in proportion to the density of states, which in doped crystals missed measurements by more, nearly always falling short, and sometimes had the wrong sign. Among undoped semimetals it had the measured sign in CoSi, NbP, NbAs, TaAs and ScAs, but on r²SCAN's bands not in Fe₂VAl.", "Doping only moves the Fermi level in the static crystal's bands, which is crude at 10²¹ per cm³. Phonon drag and polarons are left out, and whether the crystal can be so doped or so heated isn't calculated."], "caution": "Some of these results are doubtful; see the notes after them.", "structure": {"cell": {"a": 3.966, "c": 51.938}, "sites": [["In", "3a", 0, 0, 0], ["Ga", "3a", 0, 0, 0.0508], ["Ga", "3a", 0, 0, 0.24], ["Ga", "3a", 0, 0, 0.4475], ["Ga", "3a", 0, 0, 0.6363], ["Ga", "3a", 0, 0, 0.8437], ["As", "3a", 0, 0, 0.1931], ["As", "3a", 0, 0, 0.4006], ["As", "3a", 0, 0, 0.5897], ["As", "3a", 0, 0, 0.7968]], "relaxed_in": "r²SCAN+rVV10", "starting_structure": "a calculated one from the Materials Project"}, "values": {"net_doping_per_cm3": [1e+18, 1e+19, 1e+20, 1e+21], "seebeck_coefficient_microvolt_per_K": {"300 K": [-4, -4, -3, -1], "600 K": [-6, -6, -6, -3], "900 K": [-9, -9, -8, -4]}, "seebeck_coefficient_with_scattering_by_density_of_states_microvolt_per_K": {"300 K": [-15, -16, -22, -21], "600 K": [-27, -27, -32, -41], "900 K": [-35, -35, -39, -56]}, "seebeck_coefficient_by_axis_microvolt_per_K": {"a": {"300 K": [-4, -4, -4, -4], "600 K": [-7, -7, -7, -8], "900 K": [-10, -10, -11, -11]}, "c": {"300 K": [31, 33, 54, 55], "600 K": [102, 104, 119, 101], "900 K": [155, 156, 162, 132]}}, "conductivity_over_relaxation_time_1e18_per_ohm_m_s": {"300 K": [170, 170, 170, 160], "600 K": [170, 170, 170, 160], "900 K": [170, 170, 170, 160]}, "conductivity_over_relaxation_time_by_axis_1e18_per_ohm_m_s": {"a": {"300 K": [260, 260, 250, 230], "600 K": [260, 260, 250, 230], "900 K": [260, 260, 250, 230]}, "c": {"300 K": [3.2, 3.2, 3.6, 22], "600 K": [4.3, 4.3, 5.1, 23], "900 K": [5.9, 6.0, 6.9, 24]}}, "undoped_seebeck_coefficient_microvolt_per_K": {"300 K": -4, "600 K": -6, "900 K": -9}, "undoped_seebeck_coefficient_with_scattering_by_density_of_states_microvolt_per_K": {"300 K": -15, "600 K": -27, "900 K": -35}, "undoped_seebeck_coefficient_by_axis_microvolt_per_K": {"a": {"300 K": -4, "600 K": -7, "900 K": -10}, "c": {"300 K": 30, "600 K": 102, "900 K": 155}}, "undoped_conductivity_over_relaxation_time_1e18_per_ohm_m_s": {"300 K": 170, "600 K": 170, "900 K": 170}, "undoped_conductivity_over_relaxation_time_by_axis_1e18_per_ohm_m_s": {"a": {"300 K": 260, "600 K": 260, "900 K": 260}, "c": {"300 K": 3.2, "600 K": 4.3, "900 K": 5.9}}, "undoped_carriers_of_each_sign_per_cm3": {"300 K": 1.9e+21, "600 K": 1.9e+21, "900 K": 1.9e+21}, "fermi_level_below_the_valence_band_top_eV": {"300 K": [2.19, 2.19, 2.22, 2.4], "600 K": [2.18, 2.18, 2.21, 2.39], "900 K": [2.17, 2.17, 2.2, 2.38]}, "conductivity_mass_in_electron_masses": {"300 K": [0.7, 0.7, 0.72, 0.84], "600 K": [0.7, 0.7, 0.71, 0.84], "900 K": [0.7, 0.7, 0.71, 0.84]}, "seebeck_mass_in_electron_masses": {"300 K": [null, null, null, 0.35], "600 K": [null, null, null, 0.35], "900 K": [0.074, 0.076, 0.095, 0.34]}, "overlap_of_these_bands_eV": 3.1}, "ground_state": {"method": "r²SCAN+rVV10", "program": "dft", "energy_above_hull_meV_per_atom": 61, "magnetic_order": "none"}, "notes_on_the_results": {"notes": ["The undoped crystal's own electrons and holes change the coefficient by 10 μV/K or more up to 10²⁰ per cm³ at 300 K, up to 10²⁰ at 600 K and up to 10²⁰ at 900 K, and the second set's often at heavier doping and lower temperature too. Those values, of which some even have their sign reversed, hang on the overlap, and on giving electrons and holes the same relaxation time. r²SCAN can close a real gap. HSE06 gives these bands no gap.", "The bands have an overlap of 3.10 eV, against an overlap of 2.97 eV without spin–orbit coupling. A narrow gap or an overlap can change much with the method, and these results with it.", "The sums count the calculated bands' states within 1.2 eV of the band edges, with BoltzTraP2's limit on the Fermi function's argument (fd._FD_XMAX) set to 60. For the second set, our script finds the mean squared velocity at each energy in bins of 0.005 meV, on up to eight randomly shifted k-meshes.", "BoltzTraP2 interpolated the bands from 4,053 k-points that symmetry leaves distinct, and misses further points in and around the overlap by about 1 meV. The crystal's lattice planes lie up to 17.3 Å apart, so each k-point near a band edge was put on a line of 16 across the zone, at right angles to those planes. As a check, the sums were repeated with lines of half as many, and with a Fourier series that is smoother from one line to the next, and on a coarser mesh of the interpolated bands, each time with other random shifts. That changes the given tables of Seebeck coefficients and conductivities by 1% or less, with a coefficient's size taken as at least 86 μV/K and at most 500.", "If the real crystal has a gap, even HSE06 may leave it too narrow or closed, since the structure was relaxed without one, which can move the bonds that set it.", "The undoped values hang on the overlap, and the coefficient above all on the assumption that electrons and holes have the same relaxation time.", "The values without an axis are for grains of all orientations side by side. It can conduct under 5% as well along c as it does at best, so the coefficient there is of little use, and a few carriers of the other sign can set it.", "No doping that was calculated gives the coefficient the carriers' own sign, so they have no power factor."]}, "run_times": {"this_property": ["r²SCAN single point, 2 runs (10 atoms): 6 s (49 k-points) and 23 s (400 k-points) on 4 vCPUs (AMD EPYC).", "r²SCAN single point with band energies (10 atoms, 200 k-points, bands at 148 k-points): 13 s on 16 vCPUs (AMD EPYC).", "r²SCAN+SOC single point with band energies, 6 runs (10 atoms, 256 k-points): from 22 s (bands at 24 k-points) to 1.8 min (bands at 134 k-points) on 16 vCPUs (Intel Xeon), summing to 8.7 min.", "r²SCAN+SOC single point with band energies, 14 runs (10 atoms, 256 k-points): from 1.9 min (bands at 241 k-points) to 6.0 min (bands at 240 k-points) on 16 vCPUs (Intel Xeon), summing to 59 min.", "BoltzTraP2, band interpolation and Boltzmann transport, 4 runs (10 atoms, 36 bands): from 2.7 min (2,041 irreducible k-points) to 6.6 min (4,053 irreducible k-points) on 4 vCPUs, summing to 18 min.", "Together these used 19 vCPU-hours."]}}